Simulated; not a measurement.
{"material": "amorphous SiO₂/largely crystalline HfO₂ with an oxide layer of W", "family": "dipole layers between amorphous silica and largely crystalline hafnia", "design": {"dopant": "W", "codopant": null, "share": 50}, "added_cations_1e14_per_cm2": {"W": 7.26}, "method": "Learned potentials made this structure. NEP89 quenched the two films, and PET-MAD relaxed them, and then, with every mass set to 25 u, melted the middle of the stack at 5000 K, held it at 3200 K for 4.5 ps, cooled it to 1400 K in 9 ps and then to 100 K, and relaxed it. r²SCAN at 500 eV (PAW, Γ point, dipole correction) then relaxed it for up to 12 steps, towards 0.12 eV/Å. Atoms tagged 0 stayed where the potentials put them, and those tagged 2 moved as one body. The undoped stacks' and crystalline oxides' values were calculated beforehand in the DFT code, with the same PAW files. A threshold shift is the vacuum step of a blank, which is the same stack with a layer of HfO₂, less this stack's.", "check_against_measurements": "This method missed its check: for six elements, differences between mean shifts were 0.32 V off, where 0.25 was allowed and predicting no change gives 0.44. That supports a large change's direction, and not its size. The other quantities are unchecked. No measured shift was compared for W.", "limits": "There is no silicon channel, gate metal or fixed charge, and the layer was put at the interface by hand. The potentials have no explicit long-range electrostatics. PET-MAD's energies favour large dipoles more than r²SCAN's do, so it probably exaggerates differences between layers. The slab's free faces can set its gap. The melt's height is fixed by an assumed volume for each oxide, which the added thickness mostly repeats.", "note": "This is one small glass. Its step scatters from glass to glass by 0.6 to 1.2 V, depending on the layer, so only the mean of many is a prediction. A state's shares are as the DFT code divides it among the atoms, and another division would give other shares.", "zero_of_the_shifts": "The blank only adds HfO₂ to HfO₂, which should shift nothing, yet its vacuum step lies 0.26 ± 0.05 V from that of the stack with no layer, for an unknown cause. So the zero of these shifts is unsure by about that much, and those from the blank were mostly more negative than the measured ones. This layer's mean shift is negative from the blank and positive from the stack with no layer, so the calculation doesn't show which way it moves a threshold.", "threshold_shift_of_all_cells_V": {"mean": -0.239, "standard_error": 0.08, "cells": 127, "mean_from_the_stack_with_no_layer": 0.022}, "r2SCAN": {"vacuum_step_hafnia_less_silica_eV": -0.818, "slab_gap_eV": 2.343, "highest_filled_state_shares": {"O": 0.95, "Si": 0.0, "Hf": 0.04, "W": 0.01}, "lowest_empty_state_shares": {"O": 0.38, "Si": 0.01, "Hf": 0.02, "W": 0.6}, "threshold_shift_V": 0.044, "largest_force_left_eV_per_angstrom": 0.098, "dopants": {"W": {"effective_coordination_number": 4.6, "oxygen_bond_angstrom": 1.84, "share_of_its_oxygens_on_Si": 0.13, "share_of_its_oxygens_on_Hf": 0.39}}, "Si_O_Si_bridges": 46, "oxygens_on_one_Si": 4, "O_O_bonds": 0}, "structure_from_the_learned_potentials": {"cell_angstrom": [10.5, 10.5, 31.0], "elements": "O O O O O O Si O O O O Si O Si O O O O O O Si Si O O O Si O O Si Si O O Si O O O Si Si O O O Si O Si O Si O O O O O Si Si Si O O Si Si O Si O Si O Si O O O Si O O O Si O O O Hf O O O Hf Hf Hf O O O Hf Hf O O O O O O O O O O O Hf O O Hf O Hf O Hf O O Hf Hf O O Hf O O Hf Hf Hf O O O O O Hf Hf Hf O O O O O O Hf O O O Hf Hf O O Hf Hf O O O O O O O W O W O O O O W O O O O O O O W W O O W O O O O W W O", "tags": "10001101011011010100010001101011110100110100101110011000110110110010001012112222121121221212222111111221211221212112211222212111121221121112221211111111111111111111111111111111", "positions_angstrom": [[10.28, 4.88, 12.855], [0.661, 9.747, 8.309], [6.392, 0.08, 6.044], [7.056, 6.276, 7.934], [8.984, 1.338, 11.82], [6.578, 4.521, 9.858], [3.548, 4.322, 8.556], [0.539, 0.957, 13.183], [1.014, 5.761, 5.686], [2.317, 8.759, 10.419], [7.15, 9.68, 15.58], [2.032, 4.522, 5.985], [3.679, 6.959, 11.786], [6.537, 9.316, 10.069], [0.21, 8.219, 6.191], [8.483, 2.1, 9.556], [8.786, 9.761, 7.034], [3.602, 5.341, 9.789], [6.623, 9.384, 8.458], [3.448, 2.837, 9.203], [7.683, 5.137, 8.865], [3.7, 8.476, 11.252], [4.848, 4.446, 7.587], [6.923, 8.059, 6.109], [3.56, 4.6, 5.333], [10.234, 6.358, 9.667], [5.015, 4.673, 11.943], [0.083, 6.417, 8.098], [1.654, 10.014, 9.595], [8.781, 2.547, 8.058], [7.693, 8.456, 10.82], [2.413, 4.684, 12.161], [0.1, 9.975, 13.669], [7.378, 2.913, 14.95], [0.452, 0.403, 5.931], [0.621, 2.907, 11.37], [10.4, 6.648, 6.488], [6.131, 1.59, 6.612], [0.735, 5.33, 10.379], [8.816, 7.034, 12.743], [1.228, 3.154, 5.536], [0.871, 4.453, 11.737], [7.602, 1.926, 7.171], [0.953, 1.858, 6.497], [10.19, 7.764, 10.488], [5.069, 4.354, 5.98], [8.738, 5.803, 9.883], [5.063, 8.761, 10.429], [6.651, 2.591, 11.537], [2.431, 1.623, 7.107], [10.278, 2.245, 7.551], [0.102, 1.428, 11.692], [7.703, 1.575, 10.88], [3.51, 1.493, 8.299], [5.62, 2.829, 5.66], [5.017, 1.381, 7.765], [8.812, 5.494, 13.195], [6.464, 4.183, 11.452], [8.871, 6.285, 6.001], [3.666, 5.392, 11.417], [0.779, 0.456, 10.577], [7.275, 6.494, 6.342], [7.626, 4.797, 12.364], [9.07, 8.148, 11.618], [2.263, 4.556, 7.597], [8.531, 4.134, 7.927], [6.767, 0.312, 10.601], [10.399, 9.663, 6.864], [6.222, 5.468, 5.588], [3.064, 0.186, 9.108], [9.686, 9.35, 12.501], [7.186, 9.444, 6.923], [0.756, 2.725, 17.623], [4.049, 10.149, 25.654], [4.025, 1.324, 22.044], [9.303, 8.185, 21.573], [9.285, 2.502, 23.653], [7.545, 7.709, 25.609], [7.551, 10.152, 25.657], [5.796, 3.75, 25.237], [5.859, 2.759, 21.516], [7.548, 1.091, 24.132], [7.5, 9.13, 21.788], [5.749, 9.352, 20.036], [4.047, 2.456, 25.604], [0.677, 0.075, 20.18], [4.051, 6.336, 24.131], [9.298, 10.472, 23.843], [2.47, 9.207, 19.735], [4.046, 4.899, 25.662], [0.533, 6.654, 22.025], [2.291, 2.496, 23.652], [0.551, 4.896, 25.667], [9.293, 7.75, 23.651], [5.8, 10.473, 23.84], [7.572, 1.315, 21.973], [2.426, 1.225, 20.071], [5.773, 6.701, 19.877], [2.303, 2.657, 21.5], [7.444, 6.595, 21.961], [0.608, 3.91, 21.472], [5.801, 9.001, 25.229], [5.794, 2.499, 23.649], [4.104, 5.3, 20.323], [7.546, 4.901, 25.666], [9.315, 2.642, 21.379], [7.134, 10.271, 17.954], [0.541, 2.454, 25.607], [9.295, 3.751, 25.241], [5.798, 7.985, 21.544], [5.8, 5.22, 23.847], [9.249, 9.811, 20.149], [7.548, 6.339, 24.137], [2.293, 6.413, 20.201], [5.86, 4.217, 20.083], [2.302, 8.998, 25.23], [0.552, 6.333, 24.134], [7.353, 0.098, 20.246], [2.861, 4.127, 16.384], [2.307, 7.745, 23.645], [7.541, 2.458, 25.61], [4.055, 7.707, 25.602], [9.3, 5.224, 23.854], [2.328, 7.907, 21.554], [4.048, 1.087, 24.129], [0.424, 5.537, 20.261], [9.294, 6.748, 20.155], [3.997, 9.101, 21.831], [0.524, 1.331, 21.986], [0.557, 7.704, 25.601], [2.692, 3.822, 19.542], [2.3, 5.218, 23.844], [9.299, 9.002, 25.234], [9.294, 4.193, 19.629], [4.194, 5.628, 18.224], [0.549, 10.145, 25.66], [7.572, 5.379, 20.31], [4.094, 0.049, 20.402], [4.138, 6.572, 21.972], [2.296, 10.47, 23.841], [0.547, 1.086, 24.134], [2.297, 3.75, 25.237], [2.226, 7.773, 17.241], [5.801, 7.748, 23.645], [1.505, 9.195, 13.891], [4.152, 10.094, 18.01], [3.301, 1.194, 13.963], [8.484, 5.376, 14.779], [10.37, 1.903, 19.669], [3.188, 10.043, 14.256], [3.985, 3.824, 21.738], [8.667, 9.912, 16.553], [9.085, 8.435, 17.262], [7.425, 3.14, 17.645], [4.643, 9.493, 15.272], [8.091, 1.98, 19.656], [7.679, 4.173, 16.04], [0.669, 10.021, 18.148], [9.423, 3.96, 16.776], [5.664, 7.956, 17.199], [5.619, 1.367, 20.085], [9.21, 1.094, 17.273], [2.364, 10.247, 16.062], [7.713, 3.88, 21.72], [5.622, 10.209, 16.789], [9.225, 2.672, 18.225], [7.486, 5.858, 18.249], [9.795, 10.027, 15.082], [2.298, 9.403, 17.685], [3.777, 9.396, 12.6], [6.075, 5.235, 16.231], [5.463, 1.338, 16.389], [0.67, 9.123, 21.637], [5.798, 6.308, 17.743], [1.939, 4.04, 17.819], [0.901, 5.448, 18.173]]}, "structure_after_r2SCAN": {"cell_angstrom": [10.5, 10.5, 31.0], "elements": "O O O O O O Si O O O O Si O Si O O O O O O Si Si O O O Si O O Si Si O O Si O O O Si Si O O O Si O Si O Si O O O O O Si Si Si O O Si Si O Si O Si O Si O O O Si O O O Si O O O Hf O O O Hf Hf Hf O O O Hf Hf O O O O O O O O O O O Hf O O Hf O Hf O Hf O O Hf Hf O O Hf O O Hf Hf Hf O O O O O Hf Hf Hf O O O O O O Hf O O O Hf Hf O O Hf Hf O O O O O O O W O W O O O O W O O O O O O O W W O O W O O O O W W O", "tags": "10001101011011010100010001101011110100110100101110011000110110110010001012112222121121221212222111111221211221212112211222212111121221121112221211111111111111111111111111111111", "positions_angstrom": [[10.292, 4.822, 12.767], [0.661, 9.747, 8.309], [6.392, 0.08, 6.044], [7.056, 6.276, 7.934], [8.998, 1.258, 11.808], [6.583, 4.496, 9.846], [3.548, 4.322, 8.556], [0.548, 0.859, 13.211], [1.014, 5.761, 5.686], [2.389, 8.679, 10.324], [7.332, 9.557, 15.448], [2.032, 4.522, 5.985], [3.681, 6.926, 11.808], [6.593, 9.25, 10.06], [0.21, 8.219, 6.191], [8.489, 2.06, 9.549], [8.786, 9.761, 7.034], [3.612, 5.347, 9.784], [6.623, 9.384, 8.458], [3.448, 2.837, 9.203], [7.683, 5.137, 8.865], [3.762, 8.405, 11.174], [4.848, 4.446, 7.587], [6.923, 8.059, 6.109], [3.56, 4.6, 5.333], [10.263, 6.266, 9.66], [5.024, 4.63, 11.925], [0.083, 6.417, 8.098], [1.681, 9.961, 9.582], [8.781, 2.547, 8.058], [7.805, 8.419, 10.746], [2.42, 4.632, 12.121], [0.236, 9.826, 13.618], [7.511, 2.778, 14.777], [0.452, 0.403, 5.931], [0.665, 2.79, 11.385], [10.4, 6.648, 6.488], [6.131, 1.59, 6.612], [0.731, 5.151, 10.28], [8.807, 6.972, 12.722], [1.228, 3.154, 5.536], [0.892, 4.351, 11.684], [7.602, 1.926, 7.171], [0.953, 1.858, 6.497], [10.297, 7.637, 10.529], [5.069, 4.354, 5.98], [8.743, 5.787, 9.886], [5.157, 8.584, 10.377], [6.655, 2.538, 11.506], [2.431, 1.623, 7.107], [10.278, 2.245, 7.551], [0.117, 1.325, 11.717], [7.716, 1.515, 10.873], [3.51, 1.493, 8.299], [5.62, 2.829, 5.66], [5.017, 1.381, 7.765], [8.836, 5.427, 13.152], [6.47, 4.129, 11.433], [8.871, 6.285, 6.001], [3.679, 5.362, 11.414], [0.807, 0.337, 10.622], [7.275, 6.494, 6.342], [7.63, 4.734, 12.35], [9.134, 8.064, 11.596], [2.263, 4.556, 7.597], [8.531, 4.134, 7.927], [6.78, 0.238, 10.632], [10.399, 9.663, 6.864], [6.222, 5.468, 5.588], [3.064, 0.186, 9.108], [9.767, 9.258, 12.472], [7.186, 9.444, 6.923], [0.924, 2.501, 17.422], [4.222, 9.923, 25.46], [4.19, 1.102, 21.845], [9.467, 7.964, 21.387], [9.458, 2.276, 23.459], [7.718, 7.483, 25.415], [7.724, 9.926, 25.463], [5.969, 3.524, 25.043], [6.037, 2.542, 21.322], [7.721, 0.865, 23.938], [7.666, 8.914, 21.611], [5.914, 9.131, 19.858], [4.22, 2.23, 25.41], [0.831, -0.148, 19.999], [4.224, 6.11, 23.937], [9.471, 10.246, 23.649], [2.624, 8.978, 19.54], [4.219, 4.673, 25.468], [0.7, 6.43, 21.826], [2.464, 2.27, 23.457], [0.724, 4.67, 25.472], [9.466, 7.524, 23.457], [5.973, 10.247, 23.645], [7.741, 1.103, 21.79], [2.59, 0.994, 19.87], [5.957, 6.483, 19.669], [2.477, 2.428, 21.302], [7.615, 6.378, 21.759], [0.791, 3.685, 21.257], [5.974, 8.775, 25.035], [5.967, 2.273, 23.454], [4.275, 5.076, 20.131], [7.719, 4.675, 25.472], [9.486, 2.412, 21.203], [7.277, 10.08, 17.834], [0.714, 2.228, 25.413], [9.468, 3.525, 25.047], [5.969, 7.766, 21.358], [5.973, 4.994, 23.653], [9.413, 9.588, 19.97], [7.721, 6.113, 23.942], [2.465, 6.183, 20.019], [6.028, 4.004, 19.897], [2.475, 8.772, 25.035], [0.725, 6.107, 23.94], [7.522, -0.12, 20.07], [3.039, 3.915, 16.189], [2.48, 7.519, 23.45], [7.714, 2.232, 25.415], [4.228, 7.481, 25.408], [9.472, 4.998, 23.66], [2.494, 7.686, 21.367], [4.221, 0.861, 23.935], [0.596, 5.32, 20.065], [9.463, 6.527, 19.963], [4.157, 8.88, 21.642], [0.693, 1.104, 21.79], [0.73, 7.478, 25.407], [2.889, 3.585, 19.321], [2.473, 4.992, 23.65], [9.472, 8.776, 25.04], [9.474, 3.984, 19.423], [4.332, 5.468, 18.039], [0.722, 9.919, 25.466], [7.748, 5.167, 20.108], [4.261, -0.176, 20.217], [4.318, 6.349, 21.771], [2.469, 10.244, 23.646], [0.72, 0.86, 23.94], [2.47, 3.524, 25.043], [2.388, 7.576, 17.006], [5.974, 7.522, 23.45], [1.673, 9.098, 13.722], [4.302, 9.872, 17.822], [3.377, 1.165, 13.882], [8.583, 5.289, 14.744], [10.548, 1.688, 19.482], [3.329, 10.001, 14.114], [4.146, 3.605, 21.539], [8.833, 9.674, 16.485], [9.13, 8.178, 17.222], [7.584, 2.935, 17.499], [4.827, 9.45, 15.064], [8.268, 1.772, 19.498], [7.793, 3.993, 15.917], [0.798, 9.772, 17.965], [9.572, 3.734, 16.594], [5.841, 7.776, 16.999], [5.786, 1.148, 19.905], [9.357, 0.879, 17.134], [2.516, 10.095, 15.917], [7.898, 3.673, 21.51], [5.795, 10.052, 16.635], [9.403, 2.487, 18.06], [7.634, 5.607, 18.032], [10.012, 9.702, 15.064], [2.444, 9.19, 17.511], [3.893, 9.445, 12.424], [6.166, 5.022, 16.062], [5.63, 1.205, 16.356], [0.839, 8.899, 21.452], [5.941, 6.126, 17.563], [2.108, 3.82, 17.616], [1.078, 5.232, 17.985]]}, "run_times": ["melt and quench of 2 cells with the learned potential PET-MAD, 64 runs (176 atoms): 2,266 to 5,828 s each on 4 vCPUs (AMD EPYC, Intel Xeon).", "r²SCAN relaxation, 126 runs (176 atoms): 113 to 816 s each on 16 vCPUs (AMD EPYC, Intel Xeon).", "HSE06 single point, 4 runs (176 atoms): 574 to 992 s each on 16 vCPUs (AMD EPYC, Intel Xeon).", "r²SCAN relaxation (176 atoms): 554 s on 16 vCPUs (AMD EPYC)."]}